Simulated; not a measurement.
{"formula": "Cr2NiRh5", "space_group": "I4/mmm", "property": "relaxed structure and formation energy", "method": {"name": "r²SCAN", "program": "dft", "known_error": "On magnetic metals in our tests, it missed measured formation enthalpies by 0.08 eV per atom and volumes by 2% on average. Its competing phases and elements may have used any of our builds. Put on one zero, their energies agreed within 0.13 meV per atom in nine of ten, but about one magnetic run in fifty ended in another state."}, "notes": ["A learned potential took the relaxation's first steps, and DFT finished it. No distortion of lower symmetry was looked for, except any that an order of spins or orbitals brings, so the crystal may be unstable against one.", "The hull is built from a list of measured and predicted phases of these elements, in the same method. Most of those were relaxed by a learned potential and then loosely by DFT, which in a few left the potential's cell as it was.", "In our tests the cohesive energies of 22 transition metals missed by 0.4 eV per atom on average, and a compound carries its elements' errors in proportion.", "The states at the Fermi level are averaged over about 0.1 eV.", "A label such as Rh1 counts that element's sites, in the structure's order.", "The formation energy is relative to antiferromagnetic bcc Cr, ferromagnetic fcc Ni and fcc Rh.", "Our list of phases has no other structure of this formula, so none was compared.", "r²SCAN puts the magnetic metals Cr, Fe and Co too low in energy beside many of their compounds, so one that has been made can seem unstable, most of all where that element is among its competing phases. In our tests, the formation energies of CoSb, Co₂P, Zr₂Co, HfCo₂, FeGe, FeSi and Cr₃Si lay about 0.1 to 0.2 eV per atom above measured ones, but those of Pt's alloys with Cr or Fe (CrPt₃, FePt, FePt₃ and Fe₃Pt) lay about as far below.", "r²SCAN can give a metal moments that are too large, or that the real one lacks, and can choose the wrong order."], "caution": "Some of these results are doubtful; see the notes after them.", "structure": {"cell": {"a": 5.342, "c": 7.436}, "sites": [["Cr", "4c", 0, 0.5, 0], ["Ni", "2a", 0, 0, 0], ["Rh", "2b", 0, 0, 0.5], ["Rh", "8f", 0.25, 0.25, 0.25]], "relaxed_in": "r²SCAN", "before_relaxation": {"source": "a calculated one from the Alexandria database", "space_group": "I4/mmm", "cell": {"a": 5.372, "c": 7.462}, "sites": [["Cr", "4c", 0, 0.5, 0], ["Ni", "2a", 0, 0, 0], ["Rh", "2b", 0, 0, 0.5], ["Rh", "8f", 0.25, 0.25, 0.25]]}}, "values": {"formation_energy_eV_per_atom": -0.104, "energy_above_hull_meV_per_atom": 31, "cohesive_energy_eV_per_atom": 4.96, "band_gap_eV": 0.0, "states_at_fermi_level_per_eV_per_atom": 1.1, "unenhanced_sommerfeld_coefficient_mJ_per_K2_per_mol_of_atoms": 2.58, "density_g_per_cm3": 10.6, "volume_Å3_per_atom": 13.27, "magnetic_order": "ferrimagnetic", "kind_of_order_is_decided_in_this_method": false, "net_moment_μB_per_formula_unit": 2.55, "dimensions_of_bonding": 3, "is_polar": false, "nearest_neighbours_Å": {"Cr–Rh": 2.65, "Ni–Rh": 2.65, "Rh–Rh": 2.65}, "neighbours": {"Cr": "10 Rh (8 at 2.65 and 2 at 2.67 Å) and 2 Ni at 2.67 Å [cuboctahedron]", "Ni": "8 Rh at 2.65 Å and 4 Cr at 2.67 Å [cuboctahedron]", "Rh1": "8 Rh at 2.65 Å and 4 Cr at 2.67 Å [cuboctahedron]", "Rh2": "4 Cr at 2.65 Å, 2 Ni at 2.65 Å and 6 Rh (2 at 2.65 and 4 at 2.67 Å) [cuboctahedron]"}, "shortest_distances_of_other_pairs_Å": {"Cr–Cr": 3.72}, "lowest_mixture_of_other_formulas": [{"formula": "CrRh3", "space_group": "Pm-3m", "share_of_atoms": 0.75, "formation_energy_eV_per_atom": -0.155, "structure_is_from": "the Materials Project"}, {"formula": "CrRh", "space_group": "P4/mmm", "share_of_atoms": 0.125, "formation_energy_eV_per_atom": -0.15, "structure_is_by_analogy": true}, {"formula": "Ni", "share_of_atoms": 0.125}], "energy_above_that_mixture_meV_per_atom": 31}, "notes_on_the_results": {"notes": ["The magnetic order is undecided, since the lowest states are too close to rank with confidence."]}, "run_times": {"relaxation_and_ground_state": ["The learned potential PET-OMat, first guess at the structure, which DFT may not use (8 atoms): 9 s on 4 vCPUs (AMD EPYC).", "r²SCAN single point, 2 runs (8 atoms, spin-polarised): 69 s (432 k-points, light settings) and 99 s (5×5×5 k-mesh) on 4 vCPUs (AMD EPYC).", "r²SCAN relaxation, 2 runs (8 atoms, spin-polarised, 5 steps): 11 s (7×7×7 k-mesh) and 22 s (10×10×10 k-mesh) on 16 vCPUs (AMD EPYC).", "r²SCAN single point, 7 runs: from 9 s (8 atoms, 432 k-points, light settings) to 38 s (8 atoms, 10×10×10 k-mesh, spin-polarised) on 4 vCPUs (AMD EPYC), summing to 2.6 min.", "r²SCAN single point, 4 runs (spin-polarised): from 15 s (16 atoms, 216 k-points, light settings) to 32 s (32 atoms, 128 k-points, light settings) on 16 vCPUs (AMD EPYC), summing to 78 s.", "r²SCAN single point with band energies (8 atoms, 10×10×10 k-mesh, bands at 194 k-points, spin-polarised): 20 s on 16 vCPUs (AMD EPYC).", "Together these used 57 vCPU-minutes."]}}